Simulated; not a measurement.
{"formula": "Sm", "space_group": "R-3m", "property": "sound speeds, the Debye temperature, and rough estimates of the thermal conductivity", "method": {"name": "Christoffel's equation for sound, starting from the crystal as relaxed in PBE", "program": "dft", "run_in": "PBE", "by_quantity": ["Debye temperature, longitudinal speed of sound, transverse speed of sound: PBE, from the elastic constants"], "in_general": "The elastic constants, from strained cells in the ground state's own method, give the speeds and the Debye temperature. Cahill's model gives the conductivity of a glass, and Slack's formula a rough one for the crystal, with no scattering calculated and the anharmonicity guessed from Poisson's ratio. In our test on 51 measured crystals, with r²SCAN's elastic constants, Slack's was typically off by a factor of 2.6, either way. The ground state's own program gives the stresses. Our own scripts fit the elastic constants to them, and apply the published formulas.", "caveats": ["Our PAW files hold the 4f electrons of Sm in the core, as those of a trivalent ion, so its 4f moments and levels are left out unless a method treats that shell by name."]}, "values": {"longitudinal_sound_speed_of_a_polycrystal_in_km/s": 3.02, "shear_sound_speed_of_a_polycrystal_in_km/s": 1.76, "Debye_mean_of_the_sound_speeds_in_km/s": 1.95, "highest_sound_speed_in_any_direction_in_km/s": 3.2, "lowest_sound_speed_in_any_direction_in_km/s": 1.58, "acoustic_impedance_of_a_polycrystal_in_MRayl": 22.2, "Debye_temperature_from_the_elastic_constants_in_K": 179, "least_lattice_thermal_conductivity_at_300_K_by_Cahill's_model_in_W/(m_K)": 0.34, "lattice_thermal_conductivity_at_300_K_by_Slack's_formula_in_W/(m_K)": null}, "structure": {"cell": {"a": 3.659, "c": 26.352}, "sites": [["Sm", "3a", 0, 0, 0], ["Sm", "6c", 0, 0, 0.2224]], "relaxed_in": "PBE", "starting_structure": "a measured one from the Crystallography Open Database"}, "notes_on_the_results": {"notes": ["Sound, from the elastic constants by the DFT code's PBE: in a polycrystal 3.02 km/s lengthwise and 1.76 in shear, from a bulk modulus of 36.7 GPa, a shear modulus of 22.9 GPa and a density of 7.35 g/cm³. Its acoustic impedance is 22.2 MRayl.", "The three waves' speeds in km/s are 3.07, 1.87 and 1.58 along a; 3.20, 1.66 and 1.66 along c. Over all directions they range from 1.58 to 3.20.", "Debye temperature: 179 K, from a mean speed of 1.95 km/s, which is over the single crystal's directions and weights the slowest waves most.", "Cahill's model gives 0.34 W/(m K) at 300 K for the conductivity that its lattice would have as a glass, which is roughly the least that it could have.", "In PBE it is a metal, whose electrons carry and scatter heat, so Slack's estimate is left out."]}, "run_times": {"this_calculation": ["PBE relaxation in a fixed cell for the elastic constants, 4 runs (3 atoms, 20×20×20 k-mesh): from 28 s to 50 s (both of those: 2 steps) on 16 vCPUs, summing to 2.5 min."]}}